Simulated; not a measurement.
{"property": "hyperfine couplings of a paramagnetic defect, as ESR and ENDOR would see them", "host": "tetragonal SrTiO₃", "formula": "SrTiO3", "defect": "Mn on a site of Ti", "symbol": "Mn_Ti", "charge": 0, "spin_S": "3/2", "method": "Every coupling is calculated by DFT, and not measured, in the plane-wave PAW program VASP 6.6.1 (a patched build), with the tensors as in Szász, Hornos, Marsman and Gali (Phys. Rev. B 88, 075202). Each is under its method's name: the screened hybrid HSE06; DD-PBE0, an unscreened hybrid with a share of 1/ε∞ = 0.177 of exact exchange (with ε∞ from r²SCAN in our DFT code); the meta-GGA r²SCAN; or the GGA PBEsol. With less exact exchange a trapped carrier tends to spread further. The cell has 130 sites, on r²SCAN's lattice from our DFT code, with the Γ point alone, a cutoff of 400 eV and the PAW files Mn_pv, O, Sr_sv_GW and Ti_sv. The starting structure and the spin came from an earlier search over sites, shapes and spins, in r²SCAN and HSE06 in our DFT code. HSE06 relaxed it at that spin, aiming at forces under 0.05 eV/Å. Each method was then made self-consistent at that one structure and spin, from HSE06's orbitals. The contact term includes VASP's perturbative term for the core's polarisation at Mn, O and Ti, which VASP finds with a GGA's potential in every method. It leaves out the frozen core's polarisation at Sr. No zero-field splitting is given, since this method can't give one for spins on heavier atoms or on separate anions. The calculation is scalar-relativistic, with no spin–orbit coupling, and so has no g shift and no orbital term. It has no vibrations either. Nuclear spins, moments and abundances are from EasySpin's table, after Stone (IAEA INDC(NDS)-0658 and 0650).", "lab_check": "For transition-metal guests' own nuclei, the method missed its check against 28 measured couplings: HSE06's median error in a coupling's size was 39%, with 8 within 30%. DD-PBE0's was 39%, r²SCAN's 51% and PBEsol's 48%. Even the 16 d³ and d⁵ ions of V to Fe, which have little orbital moment, were all too small in size in HSE06, by 30 to 57%. The 5 d⁷ and d⁸ ions of Co, Ni and Cu, whose orbital term is left out, were all too large, by 15 to 216%. For nuclei other than transition-metal guests' own, the method passed its check against 73 measured couplings of 45 centres: HSE06's median error in a coupling's size was 7%, with 65 within 30%. DD-PBE0's was 7%, r²SCAN's 10% and PBEsol's 19%. HSE06's median error in 16 measured quadrupole couplings' sizes was 8%, and 58 of 71 centres had the point group of their source's model. Signs weren't checked, and many of the measured values were read from abstracts or from others' tables. Another 8 measured centres have no finished calculation. This centre was among the measured ones, and HSE06's error in size was -38% for the coupling of Mn that it puts at 128 MHz. Its source's model has the point group Oh, so this structure isn't quite the measured one.", "known_error": "In tests in HSE06 on a few centres, the largest coupling of the atom with the most spin changed by up to 7% in a cell twice as large (5 centres, in SiC, AlN, Si₃N₄ and HfO₂), by up to 3% with a higher cutoff and finer grids (9 centres), and by under 1% when relaxed further (10). In the first two of those tests, weaker couplings changed by up to 11% and 6%. All of those were at the Γ point. For five more centres in smaller cells of InGaZnO₄, In₂O₃ and ZnO, three of them at a mean-value point, the higher cutoff and finer grids changed none by over 4%. In narrower gaps the spin reaches further, and the errors are larger: for Se⁺ in Si, in PBEsol, 512 sites on a mesh changed the nearest Si's coupling by about 20%, and a weaker one by over a factor of two. Each PAW file was tested on a few small radicals or free ions, against all-electron X2C in PySCF in the same functional, with the coupling's operator by our own code. Each isotope below has VASP's error in a for the worst test with s-like spin, and for the worst with pure p or d spin, whose a comes from polarisation alone, where there was such a test. Those errors are percentages of the all-electron HSE06 value, and a positive one lies on the side away from zero. With p or d spin, much of r²SCAN's and PBEsol's difference from HSE06 in a is this error in the core's treatment, so b and the atoms' spins compare the functionals more fairly. The field gradients weren't tested in that way. Quadrupole couplings of B, Zn, Ga, Ge and In may be somewhat off. Searching 47 defects again, with three times the random moves, found a state that was over 0.1 eV lower at 5 of their 154 stable charges (3%), all in oxides.", "definitions": "Couplings are for H = S·A·I, with the state's whole spin S, and include the sign of the isotope's magnetic moment. The isotropic part a is the contact term. The axial part b is half of the dipolar principal value of largest size, so an axial tensor has a + 2b along its axis and a − b across it. At g = 2, 28.0 MHz splits a line by 1 mT. Vzz is the electric field gradient's principal value of largest size, and η is |Vxx − Vyy|/|Vzz|. In the methods other than HSE06, b and Vzz are from the principal values whose axes lie nearest to HSE06's. An atom's spin is the net spin, in electrons, of all the space that is nearer to it than to any other atom, so a vacancy's is shared among its neighbours. The parts by angular momentum are those within its PAW sphere, which misses much of a diffuse orbital and can take in some of a neighbour's. Places are in Å from the defect's middle. They and the axes are in the Cartesian frame of the primitive cell below. A small v is a vacancy.", "notes": ["Spin lies in the d shell of Mn. Except in high-spin d⁵ and octahedral d³, the missing orbital term can change its couplings by up to a factor of three, or even their sign.", "A list of an atom's neighbours stops at twelve, so more can lie within its range of lengths.", "In the search for starts, HSE06's perfect cell of this host gained energy by distorting, so some of the distortion here may be the host's own."], "structure_in_HSE06": {"in_words": "One Mn lies on a 6-fold site of Ti, with 6 O at 1.86 to 1.96 Å.", "atoms_as_element_x_y_z_spin": ["Mn 0.00 0.00 0.00 2.89", "O -0.03 0.03 -1.86 0.02", "O 1.34 1.30 0.06 0.02", "O 1.27 -1.39 0.01 0.02", "O -1.36 1.39 0.06 0.01", "O -1.44 -1.33 0.01 0.01", "O -0.04 -0.04 1.96 0.01", "Sr -2.72 0.00 1.93 0.00", "Sr 0.02 2.73 1.91 0.00", "Sr -2.71 0.00 -1.96 0.00", "Sr 2.75 0.00 1.91 0.00", "Sr 0.03 -2.72 -1.95 0.00", "Sr 0.02 -2.74 1.92 0.00", "Sr 0.02 2.72 -1.95 0.00", "Sr 2.73 0.00 -1.94 0.00"]}, "spin_on_all_atoms_by_element": {"HSE06": {"Mn": 2.89, "O": 0.1, "Sr": 0.01, "Ti": 0.0}, "DD-PBE0": {"Mn": 2.81, "O": 0.17, "Sr": 0.01, "Ti": 0.01}, "r²SCAN": {"Mn": 2.74, "O": 0.23, "Sr": 0.01, "Ti": 0.02}, "PBEsol": {"Mn": 2.58, "O": 0.34, "Sr": 0.02, "Ti": 0.05}}, "isotopes": {"⁵⁵Mn": {"I": "5/2", "γ/2π_MHz/T": 10.529, "Q_barn": 0.33, "natural_abundance_percent": 100.0, "tests_on_radicals": {"with pure d spin": {"all_electron_a_in_HSE06_MHz": -291, "VASP's_error_percent": {"HSE06": -9, "r²SCAN": 13, "PBEsol": 0}}}}, "¹⁷O": {"I": "5/2", "γ/2π_MHz/T": -5.774, "Q_barn": -0.0256, "natural_abundance_percent": 0.038, "tests_on_radicals": {"with s-like spin": {"all_electron_a_in_HSE06_MHz": -275, "VASP's_error_percent": {"HSE06": 3, "r²SCAN": 15, "PBEsol": 6}}, "with pure p spin": {"all_electron_a_in_HSE06_MHz": -58.8, "VASP's_error_percent": {"HSE06": 5, "r²SCAN": 69, "PBEsol": 19}}, "VASP's_error_in_b_in_HSE06_percent": 2}}, "⁴⁷Ti": {"I": "5/2", "γ/2π_MHz/T": -2.404, "Q_barn": 0.302, "natural_abundance_percent": 7.44, "tests_on_radicals": {"with pure d spin": {"all_electron_a_in_HSE06_MHz": 54.8, "VASP's_error_percent": {"HSE06": 21, "r²SCAN": -7}}, "with s-like spin": {"all_electron_a_in_HSE06_MHz": -40.1, "VASP's_error_percent": {"HSE06": -18, "r²SCAN": 28, "PBEsol": -20}}, "VASP's_error_in_b_in_HSE06_percent": 6}}, "⁸⁷Sr": {"I": "9/2", "γ/2π_MHz/T": -1.851, "Q_barn": 0.305, "natural_abundance_percent": 7.0, "tests_on_radicals": {"with s-like spin": {"all_electron_a_in_HSE06_MHz": -405, "VASP's_error_percent": {"HSE06": -2, "r²SCAN": 24, "PBEsol": -1}}, "VASP's_error_in_b_in_HSE06_percent": 8}}}, "about_the_shells": "No symmetry was imposed on the runs. The approximate point group has those of the crystal's operations that keep the nearby atoms within 0.07 Å (0.2 Å in a flexible network, if its bonds match), and the main spins and their couplings within 15%, in HSE06 or on a mesh if one was run. Spins and tensors are averaged over it, since the supercell and its k-point often have less symmetry than the defect. Where they split like nuclei by more than that, the group found is too low. A shell is the nuclei of one element that lie about as far from the defect's middle and whose principal values match within about 5% of the largest, by symmetry or by chance. Its values are their mean, and its place, neighbours and axis are those of one of them. Only the defect's own atoms, those with the most spin and the most strongly coupled are given, and none that lies nearly as close to the defect's image in the next cell. The values are for one frozen structure, whose spin can be gathered on fewer atoms than ESR finds. A real centre that hops or tunnels between like distortions shows their average, and one on another of the host's sites may differ.", "approximate_point_group": "C1", "shells": [{"nucleus": "⁵⁵Mn", "count": 1, "role": "the defect's own and the one with the most spin in HSE06", "place_Å": "0.00 0.00 0.00", "neighbours": "6 O at 1.86 to 1.96 Å", "spin_on_each_atom": {"HSE06": 2.887, "DD-PBE0": 2.81, "r²SCAN": 2.742, "PBEsol": 2.583}, "spin_in_its_sphere_in_HSE06": {"s": 0.015, "p": 0.027, "d": 2.853}, "isotropic_a_MHz": {"HSE06": -127, "DD-PBE0": -125, "r²SCAN": -109, "PBEsol": -117}, "core's_part_of_a_in_HSE06_MHz": -248, "axial_b_MHz": {"HSE06": 0.88, "DD-PBE0": 0.87, "r²SCAN": 0.76, "PBEsol": 0.87}, "principal_values_in_HSE06_MHz": [-128, -127, -125], "axis_of_b_in_HSE06": "0.75 0.15 -0.65", "quadrupole_coupling_eQVzz/h_MHz": {"HSE06": 1.08, "DD-PBE0": 1.01, "r²SCAN": 0.94, "PBEsol": 0.83}}, {"nucleus": "¹⁷O", "count": 2, "place_Å": "-0.03 0.03 -1.86", "from_the_nearest_atom_with_the_most_spin_Å": 1.86, "neighbours": "1 Mn at 1.86 Å, 1 Ti at 2.07 Å and 4 Sr at 2.68 to 2.76 Å", "spin_on_each_atom": {"HSE06": 0.023, "DD-PBE0": 0.037, "r²SCAN": 0.049, "PBEsol": 0.072}, "spin_in_its_sphere_in_HSE06": {"p": 0.007}, "isotropic_a_MHz": {"HSE06": 0.07, "DD-PBE0": -0.21, "r²SCAN": -2.11, "PBEsol": -0.08}, "core's_part_of_a_in_HSE06_MHz": 0.67, "axial_b_MHz": {"HSE06": 4.47, "DD-PBE0": 4.19, "r²SCAN": 3.78, "PBEsol": 3.81}, "principal_values_in_HSE06_MHz": [9.0, -4.52, -4.27], "axis_of_b_in_HSE06": "0.10 -0.01 1.00", "quadrupole_coupling_eQVzz/h_MHz": {"HSE06": -5.29, "DD-PBE0": -5.06, "r²SCAN": -4.86, "PBEsol": -4.32}, "η_in_HSE06": 0.01}, {"nucleus": "¹⁷O", "count": 1, "place_Å": "1.27 -1.39 0.01", "from_the_nearest_atom_with_the_most_spin_Å": 1.88, "neighbours": "1 Mn at 1.88 Å, 1 Ti at 2.04 Å and 3 Sr at 2.65 to 2.78 Å", "spin_on_each_atom": {"HSE06": 0.019, "DD-PBE0": 0.032, "r²SCAN": 0.042, "PBEsol": 0.062}, "spin_in_its_sphere_in_HSE06": {"p": 0.004}, "isotropic_a_MHz": {"HSE06": 0.26, "DD-PBE0": -0.03, "r²SCAN": -1.83, "PBEsol": 0.03}, "core's_part_of_a_in_HSE06_MHz": 0.49, "axial_b_MHz": {"HSE06": 3.95, "DD-PBE0": 3.71, "r²SCAN": 3.34, "PBEsol": 3.36}, "principal_values_in_HSE06_MHz": [8.17, -3.8, -3.59], "axis_of_b_in_HSE06": "-0.60 0.79 -0.07", "quadrupole_coupling_eQVzz/h_MHz": {"HSE06": -5.05, "DD-PBE0": -4.83, "r²SCAN": -4.65, "PBEsol": -4.15}, "η_in_HSE06": 0.01}, {"nucleus": "¹⁷O", "count": 1, "place_Å": "-1.36 1.39 0.06", "from_the_nearest_atom_with_the_most_spin_Å": 1.94, "neighbours": "1 Mn at 1.94 Å, 1 Ti at 1.94 Å and 3 Sr at 2.67 to 2.78 Å", "spin_on_each_atom": {"HSE06": 0.008, "DD-PBE0": 0.015, "r²SCAN": 0.021, "PBEsol": 0.03}, "spin_in_its_sphere_in_HSE06": {"s": -0.001, "p": -0.004}, "isotropic_a_MHz": {"HSE06": 0.73, "DD-PBE0": 0.51, "r²SCAN": -0.87, "PBEsol": 0.55}, "core's_part_of_a_in_HSE06_MHz": -0.05, "axial_b_MHz": {"HSE06": 2.28, "DD-PBE0": 2.13, "r²SCAN": 1.9, "PBEsol": 1.89}, "principal_values_in_HSE06_MHz": [5.29, -1.63, -1.46], "axis_of_b_in_HSE06": "0.75 -0.65 -0.13", "quadrupole_coupling_eQVzz/h_MHz": {"HSE06": -4.0, "DD-PBE0": -3.84, "r²SCAN": -3.71, "PBEsol": -3.32}, "η_in_HSE06": 0.01}, {"nucleus": "¹⁷O", "count": 1, "place_Å": "-1.44 -1.33 0.01", "from_the_nearest_atom_with_the_most_spin_Å": 1.95, "neighbours": "1 Ti at 1.92 Å, 1 Mn at 1.95 Å and 2 Sr at 2.66 to 2.69 Å", "spin_on_each_atom": {"HSE06": 0.006, "DD-PBE0": 0.012, "r²SCAN": 0.018, "PBEsol": 0.025}, "spin_in_its_sphere_in_HSE06": {"s": -0.001, "p": -0.005}, "isotropic_a_MHz": {"HSE06": 0.72, "DD-PBE0": 0.51, "r²SCAN": -0.79, "PBEsol": 0.55}, "core's_part_of_a_in_HSE06_MHz": -0.12, "axial_b_MHz": {"HSE06": 1.97, "DD-PBE0": 1.84, "r²SCAN": 1.63, "PBEsol": 1.64}, "principal_values_in_HSE06_MHz": [4.66, -1.31, -1.21], "axis_of_b_in_HSE06": "0.78 0.61 -0.13", "quadrupole_coupling_eQVzz/h_MHz": {"HSE06": -3.75, "DD-PBE0": -3.6, "r²SCAN": -3.49, "PBEsol": -3.11}, "η_in_HSE06": 0.01}, {"nucleus": "¹⁷O", "count": 1, "place_Å": "-0.04 -0.04 1.96", "from_the_nearest_atom_with_the_most_spin_Å": 1.96, "neighbours": "1 Ti at 1.91 Å, 1 Mn at 1.96 Å and 3 Sr at 2.68 to 2.77 Å", "spin_on_each_atom": {"HSE06": 0.005, "DD-PBE0": 0.011, "r²SCAN": 0.016, "PBEsol": 0.022}, "spin_in_its_sphere_in_HSE06": {"s": -0.001, "p": -0.006}, "isotropic_a_MHz": {"HSE06": 0.76, "DD-PBE0": 0.59, "r²SCAN": -0.67, "PBEsol": 0.68}, "core's_part_of_a_in_HSE06_MHz": -0.17, "axial_b_MHz": {"HSE06": 1.81, "DD-PBE0": 1.68, "r²SCAN": 1.48, "PBEsol": 1.49}, "principal_values_in_HSE06_MHz": [4.37, -1.11, -0.99], "axis_of_b_in_HSE06": "-0.13 -0.04 0.99", "quadrupole_coupling_eQVzz/h_MHz": {"HSE06": -3.6, "DD-PBE0": -3.45, "r²SCAN": -3.35, "PBEsol": -2.97}, "η_in_HSE06": 0.01}, {"nucleus": "⁴⁷Ti", "count": 3, "place_Å": "-2.71 -2.75 -0.03", "from_the_nearest_atom_with_the_most_spin_Å": 3.87, "neighbours": "6 O at 1.87 to 2.04 Å", "spin_on_each_atom": {"HSE06": 0.0, "DD-PBE0": 0.001, "r²SCAN": 0.002, "PBEsol": 0.006}, "spin_in_its_sphere_in_HSE06": {"s": -0.001, "p": -0.001}, "isotropic_a_MHz": {"HSE06": 0.91, "DD-PBE0": 0.87, "r²SCAN": 0.93, "PBEsol": 0.85}, "core's_part_of_a_in_HSE06_MHz": 0.01, "axial_b_MHz": {"HSE06": 0.05, "DD-PBE0": 0.04, "r²SCAN": 0.02, "PBEsol": 0.02}, "principal_values_in_HSE06_MHz": [1.0, 0.87, 0.86], "quadrupole_coupling_eQVzz/h_MHz": {"HSE06": 10.9, "DD-PBE0": 11.0, "r²SCAN": 11.0, "PBEsol": 11.6}, "η_in_HSE06": 0.41}, {"nucleus": "⁸⁷Sr", "count": 6, "place_Å": "0.03 -2.72 -1.95", "from_the_nearest_atom_with_the_most_spin_Å": 3.34, "neighbours": "12 O at 2.67 to 2.88 Å", "spin_on_each_atom": {"HSE06": 0.001, "DD-PBE0": 0.002, "r²SCAN": 0.002, "PBEsol": 0.003}, "spin_in_its_sphere_in_HSE06": {"d": 0.001}, "isotropic_a_MHz": {"HSE06": -0.36, "DD-PBE0": -0.41, "r²SCAN": -0.59, "PBEsol": -0.59}, "axial_b_MHz": {"HSE06": -0.09, "DD-PBE0": -0.1, "r²SCAN": -0.09, "PBEsol": -0.11}, "principal_values_in_HSE06_MHz": [-0.54, -0.27, -0.26], "axis_of_b_in_HSE06": "0.07 0.82 0.57", "η_in_HSE06": 0.84}], "agreement_between_methods": {"about": "Each is against HSE06. The overlap is 1 − Σ|s − s′|/Σ(|s| + |s′|) over all atoms, and is 1 where their spins are the same. The counts and the mean are over the shells above that have a principal value of 5 MHz or more in HSE06, and the mean is of the changes' sizes, in the principal value whose axis lies nearest to that of HSE06's largest.", "DD-PBE0": {"overlap_of_the_atoms'_spins": 0.97, "shells_with_the_same_sign_of_a": "2 of 4", "same_strongest_shell": true, "mean_change_in_the_largest_principal_value_percent": 7}, "r²SCAN": {"overlap_of_the_atoms'_spins": 0.95, "shells_with_the_same_sign_of_a": "1 of 4", "same_strongest_shell": true, "mean_change_in_the_largest_principal_value_percent": 35}, "PBEsol": {"overlap_of_the_atoms'_spins": 0.9, "shells_with_the_same_sign_of_a": "3 of 4", "same_strongest_shell": true, "mean_change_in_the_largest_principal_value_percent": 15}}, "host_crystal": {"space_group": "I4/mcm", "primitive_cell_Å": ["-5.5178 0.0000 0.0000", "0.0000 -5.5178 0.0000", "2.7589 2.7589 3.9129"], "supercell_matrix": [[-2, 1, 0], [-1, -1, 1], [2, 1, 3]], "nearest_image_Å": 12.3}, "run_times": ["a rough start in PBEsol or PBEsol+U, an HSE06 relaxation, and the couplings in HSE06 and then in the three other methods, in VASP (130 atoms): 9,053 s on 16 vCPUs (AMD EPYC)."]}